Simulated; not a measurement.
{"formula": "C20H12Cl2N2", "space_group": "P-1", "property": "relaxed structure and formation energy", "method": {"name": "r²SCAN+rVV10", "program": "dft", "known_error": "On molecular and organic crystals with hydrogen in our tests, none with a Hubbard U, it put 14 formation energies 0.1 eV per atom below their measured enthalpies, and made volumes 5% too small, on average. Its competing phases and elements may have used any of our builds. Put on one zero, their energies agreed within 0.13 meV per atom in nine of ten, but about one magnetic run in fifty ended in another state."}, "notes": ["The hull is built from a list of measured and predicted phases of these elements, in the same method. Most of those were relaxed by a learned potential and then loosely by DFT, which in a few left the potential's cell as it was.", "The formation energy leaves out zero-point energy, which matters with so much hydrogen.", "The cohesive energy is relative to free atoms, and not to free molecules.", "An organic compound can lie far above the hull and still keep, since its bonds change only over high barriers.", "The groups are judged by their atoms' distances, and leave out bonds to metals.", "A label such as C1 counts that element's sites, in the structure's order.", "The formation energy is relative to graphite, H₂ molecules, N₂ molecules and Cl₂ molecules.", "Our list of phases has no other structure of this formula, so none was compared.", "In a crystal of molecules, the gap in r²SCAN+rVV10 was typically 35 to 45% narrower than by G₀W₀ in our tests."], "structure": {"cell": {"a": 5.902, "b": 11.762, "c": 11.522, "alpha": 104.67, "beta": 90.41, "gamma": 97.46}, "sites": [["C", "2i", 0.0217, 0.1764, 0.4012], ["C", "2i", 0.0357, 0.2752, 0.8169], ["C", "2i", 0.0756, 0.9402, 0.3081], ["C", "2i", 0.1141, 0.8148, 0.2678], ["C", "2i", 0.1342, 0.0293, 0.6478], ["C", "2i", 0.1609, 0.9113, 0.5997], ["C", "2i", 0.1599, 0.583, 0.226], ["C", "2i", 0.187, 0.1458, 0.9346], ["C", "2i", 0.2318, 0.1482, 0.3575], ["C", "2i", 0.2132, 0.2485, 0.8931], ["C", "2i", 0.1873, 0.4631, 0.2118], ["C", "2i", 0.2576, 0.0297, 0.312], ["C", "2i", 0.3227, 0.6732, 0.2991], ["C", "2i", 0.3499, 0.1266, 0.0123], ["C", "2i", 0.3709, 0.4351, 0.2675], ["C", "2i", 0.4078, 0.3319, 0.932], ["C", "2i", 0.425, 0.6871, -0.0073], ["C", "2i", 0.4661, 0.4758, 0.6615], ["C", "2i", 0.4567, 0.79, 0.9529], ["C", "2i", 0.4893, 0.3582, 0.6459], ["H", "2i", 0.0358, 0.0808, 0.9087], ["H", "2i", 0.0635, 0.3949, 0.1557], ["H", "2i", 0.2775, 0.0975, 0.6486], ["H", "2i", 0.2756, 0.6214, 0.9631], ["H", "2i", 0.3197, 0.8873, 0.5607], ["H", "2i", 0.3735, 0.2173, 0.3601], ["H", "2i", 0.3264, 0.0485, 0.0467], ["H", "2i", 0.3219, 0.5006, 0.6195], ["H", "2i", 0.4204, 0.006, 0.2778], ["H", "2i", 0.3668, 0.2881, 0.5913], ["H", "2i", 0.4258, 0.413, 0.9027], ["H", "2i", 0.3925, 0.343, 0.2555], ["N", "2i", -0.0134, 0.6116, 0.1665], ["N", "2i", 0.2934, 0.7885, 0.3194], ["Cl", "2i", 0.0157, 0.6758, 0.5426], ["Cl", "2i", 0.2579, 0.8127, 0.8517]], "relaxed_in": "r²SCAN+rVV10", "before_relaxation": {"source": "a measured one from the Crystallography Open Database", "space_group": "P-1", "cell": {"a": 5.928, "b": 11.974, "c": 12.025, "alpha": 104.76, "beta": 92.26, "gamma": 95.78}, "sites": [["C", "2i", 0.0023, 0.1654, 0.3879], ["C", "2i", 0.0281, 0.2782, 0.8117], ["C", "2i", 0.0692, 0.9344, 0.3081], ["C", "2i", 0.114, 0.8111, 0.2733], ["C", "2i", 0.1331, 0.0343, 0.6463], ["C", "2i", 0.1669, 0.9193, 0.6051], ["C", "2i", 0.177, 0.585, 0.2337], ["C", "2i", 0.1835, 0.155, 0.9307], ["C", "2i", 0.205, 0.137, 0.3423], ["C", "2i", 0.2077, 0.2517, 0.8878], ["C", "2i", 0.2162, 0.468, 0.2185], ["C", "2i", 0.2384, 0.0222, 0.3031], ["C", "2i", 0.3283, 0.6734, 0.3089], ["C", "2i", 0.3454, 0.1358, 0.0068], ["C", "2i", 0.399, 0.4429, 0.2757], ["C", "2i", 0.4028, 0.3305, 0.9239], ["C", "2i", 0.4315, 0.6889, 0.0017], ["C", "2i", 0.4496, 0.4692, 0.6505], ["C", "2i", 0.4622, 0.7859, 0.961], ["C", "2i", 0.4843, 0.3561, 0.6343], ["H", "2i", 0.0546, 0.1015, 0.9077], ["H", "2i", 0.118, 0.4086, 0.1699], ["H", "2i", 0.2484, 0.092, 0.6435], ["H", "2i", 0.3006, 0.6367, 0.9793], ["H", "2i", 0.3021, 0.8993, 0.5729], ["H", "2i", 0.3182, 0.1952, 0.338], ["H", "2i", 0.3252, 0.0709, 0.036], ["H", "2i", 0.3254, 0.4886, 0.6126], ["H", "2i", 0.3755, 0.0028, 0.273], ["H", "2i", 0.3837, 0.2981, 0.5855], ["H", "2i", 0.4214, 0.3971, 0.8974], ["H", "2i", 0.4243, 0.3657, 0.2656], ["N", "2i", 0.0019, 0.6113, 0.1718], ["N", "2i", 0.2905, 0.7868, 0.3279], ["Cl", "2i", 0.0401, 0.6891, 0.5618], ["Cl", "2i", 0.2591, 0.8105, 0.8638]]}}, "values": {"formation_energy_eV_per_atom": 0.019, "energy_above_hull_meV_per_atom": 290, "cohesive_energy_eV_per_atom": 5.38, "band_gap_eV": 2.6, "gap_is_direct": false, "least_direct_gap_eV": 2.7, "density_g_per_cm3": 1.52, "volume_Å3_per_atom": 10.65, "magnetic_order": "none", "covalent_groups_of_non_metals_per_formula_unit": {"C20H12Cl2N2": 1}, "dimensions_of_bonding": 0, "is_polar": false, "nearest_neighbours_Å": {"C–H": 1.08, "C–N": 1.32, "C–C": 1.37, "C–Cl": 1.74}, "neighbours": {"C1 and C19": "2 C at 1.39 Å (121° apart) and 1 Cl at 1.74 Å", "C2, C4, C7 and C13": "1 N at 1.32 to 1.35 Å and 2 C at 1.41 to 1.48 Å", "C3 and C10": "3 C at 1.39 to 1.48 Å", "C5, C6, C8, C9, C11, C12, C14, C15, C16, C17, C18 and C20": "1 H at 1.08 to 1.09 Å and 2 C at 1.37 to 1.41 Å (C–C–C 119 to 121°)", "H1, H2, H3, H4, H5, H6, H7, H8, H9, H10, H11 and H12": "1 C at 1.08 to 1.09 Å", "N1 and N2": "2 C at 1.32 to 1.35 Å (118° apart)", "Cl1 and Cl2": "1 C at 1.74 Å"}, "lowest_mixture_of_other_formulas": [{"formula": "C", "share_of_atoms": 0.528}, {"formula": "NH4Cl", "space_group": "P-43m", "share_of_atoms": 0.333, "formation_energy_eV_per_atom": -0.706, "structure_is_from": "the Materials Project"}, {"formula": "CH4", "space_group": "I-43m", "share_of_atoms": 0.139, "formation_energy_eV_per_atom": -0.258, "structure_is_from": "the Materials Project"}], "energy_above_that_mixture_meV_per_atom": 290}, "measured": ["Measured at 298 K: a = 5.928 Å, b = 11.974 Å, c = 12.025 Å, α = 104.76°, β = 92.26° and γ = 95.78° (Acta Crystallographica E, 2007; COD 2213089). The relaxed volume is 6.4% smaller. In the measured cell, the relaxed fractional coordinates put every atom but H within 0.28 Å of its measured place, and every H within 0.44 Å. A measured place of H is often rough, above all where it was found with X-rays, which hardly see H and put it too near the atom that it is bonded to."], "notes_on_the_results": {"notes": ["DFT reaches this structure both by itself and after a learned potential has taken the relaxation's first steps. No distortion of lower symmetry was looked for, except any that an order of spins or orbitals brings, so the crystal may be unstable against one.", "Its volume ends 6% smaller than in the measured structure from which it began. The calculation leaves out thermal and zero-point expansion.", "The strongest bonds, judged by their lengths, form separate C₂₀H₁₂N₂Cl₂ groups, and the shortest contact between those is H–H at 2.12 Å. Between atoms other than H it is C–C at 3.10 Å.", "No moments survive from a start with parallel spins.", "The band gap is indirect, from Γ to the zone-boundary point k = (0.5, −0.5, 0). The least direct gap lies at Γ. Here k is in the reciprocal axes of the conventional cell."]}, "run_times": {"relaxation_and_ground_state": ["The learned potential PET-MAD, first guess at the structure, which DFT may not use (72 atoms): 28 s on 4 vCPUs (Intel Xeon).", "r²SCAN+rVV10 single point, 2 runs (72 atoms, spin-polarised): 28 s (12 k-points) and 38 s (16 k-points) on 16 vCPUs (Intel Xeon).", "r²SCAN+rVV10 relaxation, 4 runs (72 atoms): from 21 s (16 k-points, 2 steps) to 75 s (12 k-points, 15 steps) on 16 vCPUs (Intel Xeon), summing to 3.5 min.", "r²SCAN+rVV10 single point with band energies, 2 runs (72 atoms, 16 k-points): 35 s (bands at 23 k-points) and 73 s (bands at 86 k-points) on 16 vCPUs (Intel Xeon).", "Together these used 1.7 vCPU-hours."]}}